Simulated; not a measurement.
{"film": "amorphous In–Ga–Zn oxide (In:Ga:Zn = 1:3:6)", "defect": "one F in place of an O", "series": "F atoms in place of O in amorphous In–Ga–Zn oxide (In:Ga:Zn = 1:3:6), from site to site", "method": "Plane-wave PAW DFT in our DFT code, at the one k-point (¼, ¼, ¼) and at the film's own fixed lattice. r²SCAN found the structures, with the middle of a smooth cutoff at 330 eV in the searches and then at 540 eV. HSE06, DD-PBE0 and HISS are single points at those structures, at 510 eV. DD-PBE0 has 1/ε∞ = 0.288 of exact exchange, by the film's calculated ε∞, and HISS is a double range-separated hybrid. An even number of electrons was relaxed without spin, and then tested for a lower magnetic state in r²SCAN, but not in the hybrids. \"HSE06, relaxed\" is no single point, but has each structure converged again in HSE06. At each charge DFT relaxed starting structures about the site. Where a first round of those gave a form of the wanted sort, with an even number of electrons, a learned potential proposed more. The lowest form of that sort was taken, which needn't be the lowest in the cell. Where hops were searched, it then settled, step by step, into any lower minimum that it reaches with its charge kept, either over less than 0.2 eV or, if that minimum is no hop away, by a way no higher than its lowest hop. The film wasn't annealed about it. At +1 it's the ion F⁻ at the chosen O's site, or within 2.5 Å of it. At −1, r²SCAN searched for a form that traps two further electrons on metals, of which one lies within 4.2 Å of that site or of the ion. Where there is none, or the level (+1/−1) lies over the conduction edge, it's a shallow donor as far as this search shows, and any such trap is at most metastable. Its starts had the ion at or beside its site, so that form and level are for an ion that has had no time to diffuse away. Parting into a neutral vacancy and a distant ion is often lower, and is estimated apart, where both were calculated. That adds the vacancy's formation energy to that of the added ion that is its cell's lowest in r²SCAN, with no interaction or barrier. Charge 0 wasn't searched, since all three traps of one electron that we tested gave it to the band in a larger cell. A formation energy has the Fermi level at the same method's conduction edge, counts F from ½F₂ and O from ½O₂ at rest, and has Kumagai and Oba's correction for a charge's images. A level (q/q′) is the Fermi level at which those charges' lowest forms tie. Unless they say otherwise, levels are counted from the same method's conduction edge in the perfect cell, with its atoms at rest, so a positive one is in the band. The valence edge is that cell's highest filled level, and a level under it means that the holes would rather be in the band. Two charges' forms may lie at different places, and what is calculated from both then includes the energy of that move. The edges are from a 2×2×2 mesh through Γ. Electrons that spread over more than a quarter of the atoms are the band's, and give no value. Atoms' charges and spins, lengths and harmonic wavenumbers are r²SCAN's, the last with all but the defect's own atoms held. A free energy adds the ideal gases, those atoms' modes and an O₂'s spin states, less the chosen O's three modes for each O of the film that those atoms include or replace, and no other change in the film's vibrations or edges. To see whether the glass itself had relaxed, each of r²SCAN's forms was undone and relaxed, which can miss a gain. A form one hop away wasn't, and may include one. It's the end of a hop that was recorded, and others may end lower. In, Ga and Zn count as bonded to O, F or N within 2.65, 2.35 and 2.5 Å, and to Cl within 0.35 more. Two anions are bonded within 2.1 Å, or 2.3 with Cl. A metal's count of O leaves out an added O₂. Its bond to O is broken or made if it passes that length by 0.15 Å on both sides. Coordinates are in Å from the middle of the defect's anions, or from the O that has most of a lone hole, as are a form's distances to the chosen site and to other forms. The film's change leaves out any atom that is added or taken out, with its bonds.", "film's_making": "The film is modelled by 8 cubic, periodic and stoichiometric cells of 154 atoms, with no surface and no hydrogen of their own. A learned potential cooled each from a melt, at 10 K/ps from 1,900 to 700 K, at no pressure. r²SCAN relaxed the cells to zero pressure, though a cube keeps a shear stress of about 1 GPa, and aged them: it put a vacancy (neutral, and +2) or a proton at each O, or a hydride beside each metal atom, relaxed, undid that and relaxed again, and kept any form that was over 0.04 eV lower with no O–O or metal–metal bond. A wider search can still find lower ones. A sputtered or ALD film isn't made so, and its structure may differ.", "known_errors": "At 30 sites of ten such defects in three compositions, r²SCAN's search was repeated with up to twice the starts and other random shakes. Of their 55 forms, 51 kept their energy within 0.05 eV. The other four differed by 0.3 to 0.5 eV (20 to 35% of r²SCAN's mean gap), two each way, so a search can miss a lower form. The two that fell were among the five traps beside F or Cl, so the level (+1/−1) may well be too high, there by 0.15 eV. In cells four times as large, relaxed again in r²SCAN at the lower cutoff and with no new search, 55 formation energies moved by 0.13 eV, and 39 levels by 0.12 (root mean squares; both about 9% of that gap). Those of charged added O, of two holes and of two trapped electrons moved by up to 0.5. At the same structures, 16 r²SCAN levels differed in VASP by 0.04 eV, and 47 formation energies by 0.08 (root mean squares; 3 and 6% of that gap). From each method's conduction edge, 27 two-electron levels of added O, and of N, F or Cl in an O's place, lay on average 0.60 eV higher in r²SCAN than in the RPA with G₀W₀'s edge, and 0.42 higher in HSE06 (20 and 14% of G₀W₀'s gap). DD-PBE0's and HISS's differed from the RPA's by 2 and 4% of it (root mean squares).", "lab_check": "No energy or level of this defect in an amorphous film was compared with a measurement, so those and their trends with composition are unchecked. In crystals, the enthalpies of making ZnF₂ and GaF₃ from their metals' oxides and F₂, with O₂ given off, were compared with measured ones, at 298 K and with r²SCAN's harmonic modes. HSE06's were 2.5% off (0.05 eV for each F; a root mean square), within our bar of 0.2 eV, r²SCAN's and DD-PBE0's 3%, and HISS's 6%. In crystalline In₂O₃ and ZnO, r²SCAN's search found no form that traps further electrons. That agrees with measured films of In₂O₃ and (Mg,Zn)O, in which F is a shallow donor, though most of their F gives no carrier. HSE06's gap of amorphous InGaZnO₄ is 21% under measured ones, and DD-PBE0's and HISS's are 8 to 9% over.", "cell": {"atoms": "In7 Ga21 Zn42 O84", "side_Å": 12.47, "film's_density_g/cm³": 5.44}, "site": "cell 4, site 108 (InGa2Zn), an O that was chosen at random, apart from its cell's others", "that_O_in_the_perfect_film": {"its_metals_(and_how_many_O_each_has)": "Ga at 1.87 Å (4 O), Ga at 1.92 Å (4 O), Zn at 2.02 Å (4 O), In at 2.42 Å (6 O)", "Bader_charge_e": -1.32, "electron's_potential_energy_over_the_mean_at_O_eV": -0.68, "atoms_within_3.5_Å_of_it_xyz": "O 0.00 0.00 0.00; Ga 0.70 -1.73 -0.17; Ga 0.18 0.80 -1.74; Zn -2.00 0.13 0.26; In 1.04 1.76 1.30; O 0.48 2.44 -1.04; O -0.05 -2.29 -1.75; O -0.27 -2.70 1.09; O 2.69 1.12 0.31; O -1.28 0.17 -2.78; O -2.57 -1.56 -0.60; O -2.42 1.72 -0.83; O 2.54 -1.68 -0.50; Ga -1.64 -1.56 -2.22; O 0.55 0.86 3.08; O -2.50 0.69 1.97; O 1.39 0.20 -2.94; Zn -1.21 0.22 3.27"}, "cell's_gap_eV": {"r²SCAN": 1.55, "HSE06": 2.72, "DD-PBE0": 3.8, "HISS": 3.62, "HSE06, relaxed": 2.79}, "calculated_static_permittivity_in_the_correction": 11.7, "charges": [{"charge": "+1", "starting_structures": "26", "it_is": "a fluoride ion", "its_anions": [{"atom": "F", "its_metals_(and_how_many_O_each_has)": "Ga at 1.91 Å (3 O), Zn at 2.11 Å (3 O), In at 2.43 Å (5 O)", "Bader_charge_e": -0.8}], "from_the_chosen_site_Å": 0.25, "film's_change": {"furthest_move": "Zn by 1.14 Å", "move_over_0.5_Å": "1 Zn and 1 Ga", "bonds_broken": "2 Zn–O", "bonds_made": "1 Ga–O and 1 Zn–O"}, "atoms_within_3.5_Å_xyz": "F 0.00 0.00 0.00; Ga 0.79 -1.69 -0.41; Zn -2.09 0.27 -0.01; In 1.08 1.89 1.08; O -0.21 -2.58 0.88; O 0.41 2.43 -1.25; O 2.68 1.13 0.12; O 0.03 -2.14 -2.00; O -2.52 -1.43 -0.83; O 0.53 0.97 2.81; Ga 0.13 1.40 -2.72; O -2.44 0.87 1.72; O 2.60 -1.59 -0.74; Ga -1.56 -1.42 -2.45; O -2.47 1.84 -1.08; Zn -1.20 0.28 3.03; O -1.36 0.29 -3.01", "its_own_atoms'_wavenumbers_cm⁻¹": [402, 283, 184], "formation_energy_eV": {"r²SCAN": -0.49, "HSE06": -0.2, "DD-PBE0": 0.23, "HISS": 0.07, "HSE06, relaxed": -0.17}, "of_which_the_images'_correction_in_r²SCAN_eV": 0.11, "to_add_for_a_free_energy_eV": {"against": "1 bar of F₂ and 0.2 bar of O₂", "100 °C": -0.07}}, {"charge": "−1", "starting_structures": "47, of which 27 shared their charge with a band, or had no bond to hold it", "it_is": "a fluoride ion, with two electrons trapped near it", "its_anions": [{"atom": "F", "its_metals_(and_how_many_O_each_has)": "Ga at 1.99 Å (3 O), Zn at 2.00 Å (4 O)", "Bader_charge_e": -0.79}], "trapped_electrons": {"of_the_highest_filled_level": "Zn with 3 O has 16% (and gains 0.44 e), Ga with 3 O has 14% (and gains 0.44 e), In with 4 O has 8% (and gains 0.29 e)", "closest_of_those_metals": "Zn–Ga at 2.75 Å, against 3.31 in the perfect film"}, "from_the_chosen_site_Å": 2.65, "film's_change": {"furthest_move": "Zn by 1.10 Å", "move_over_0.5_Å": "2 Zn, 1 Ga and 1 In", "bonds_broken": "2 In–O and 3 Zn–O", "bonds_made": "1 Ga–O and 1 Zn–O"}, "atoms_within_3.5_Å_xyz": "F 0.00 0.00 0.00; Ga -0.99 -0.23 -1.70; Zn 1.71 0.69 -0.77; O 0.97 -0.39 -2.37; O -2.02 -1.53 -0.70; O 0.94 2.42 -1.36; In -0.97 2.67 -0.72; O -1.39 2.36 1.26; O 2.87 -1.19 -0.06; Zn -0.97 -3.09 -0.26; Zn -2.91 -1.57 1.12", "its_own_atoms'_wavenumbers_cm⁻¹": [362, 319, 158], "trapped_electrons'_Kohn–Sham_level_from_the_conduction_edge_eV": {"r²SCAN": -0.76, "HSE06": -1.5, "DD-PBE0": -2.46, "HISS": -2.1, "HSE06, relaxed": -1.51}, "formation_energy_eV": {"r²SCAN": 0.89, "HSE06": 0.63, "DD-PBE0": 0.2, "HISS": 0.33, "HSE06, relaxed": 0.63}, "of_which_the_images'_correction_in_r²SCAN_eV": 0.13, "to_add_for_a_free_energy_eV": {"against": "1 bar of F₂ and 0.2 bar of O₂", "100 °C": -0.08}}], "between_the_charges'_forms_in_r²SCAN_Å": {"+1 and −1": 2.5}, "levels_from_the_conduction_edge_eV": {"(+1/−1)": {"r²SCAN": 0.69, "HSE06": 0.42, "DD-PBE0": -0.01, "HISS": 0.13, "HSE06, relaxed": 0.4}}, "stablest_of_these_charges_at_the_conduction_edge,_before_any_hop": {"r²SCAN": "+1", "HSE06": "+1", "DD-PBE0": "−1", "HISS": "+1", "HSE06, relaxed": "+1"}, "those_methods_agree_on_it": false, "notes": ["At charge −1 the ion lies 2.6 Å from its site, so that form may be better seen as an added ion near a neutral vacancy.", "In r²SCAN, HSE06, HISS and relaxed HSE06 it's a shallow donor here, unless the ion can leave its site behind, and this form at −1 is at most metastable."], "note_on_the_runs": "A run of rough relaxations has up to four, with the time of all and the steps of the longest.", "run_times": ["rough r²SCAN relaxations of a search, in our DFT code, 30 runs (154 atoms): 90 to 2,641 s each on 4 vCPUs (AMD EPYC, Intel Xeon).", "relaxations with a learned potential, and not DFT (154 atoms): 7 s on one shared H100.", "r²SCAN relaxation and single point, in our DFT code, 2 runs (154 atoms): 134 to 570 s each on 8 vCPUs (AMD EPYC, Intel Xeon).", "single points in HSE06, DD-PBE0, HISS, with the search for lower states, in our DFT code (154 atoms): 671 s on 16 vCPUs (AMD EPYC).", "HSE06 relaxation and single point, in our DFT code (154 atoms): 466 s on 16 vCPUs (AMD EPYC).", "r²SCAN force constants by finite differences, in our DFT code, 3 runs (154 atoms): 176 to 320 s each on 8 vCPUs (AMD EPYC).", "single points in HSE06, DD-PBE0, HISS, with the search for lower states, in our DFT code (154 atoms): 37 s on one H100.", "HSE06 relaxation and single point, in our DFT code (154 atoms): 22 s on one H100.", "the molecule F₂ in each method, with its modes, in our DFT code (2 atoms): 238 s on 8 vCPUs (AMD EPYC 9755).", "the molecule O₂ in each method, in our DFT code (2 atoms): 270 s on 8 vCPUs (AMD EPYC).", "rough r²SCAN relaxations of a search, in our DFT code (154 atoms): 46 s on 8 vCPUs (AMD EPYC).", "r²SCAN relaxation and single point, in our DFT code (154 atoms): 20 s on one H200.", "single points in HSE06, DD-PBE0, HISS, with the search for lower states, in our DFT code (154 atoms): 49 s on one H200.", "HSE06 relaxation and single point, in our DFT code (154 atoms): 23 s on one H200.", "single points in r²SCAN, HSE06, DD-PBE0, HISS, with the search for lower states, in our DFT code (154 atoms): 100 s on one H200.", "single points in HSE06, with the search for lower states, in our DFT code (154 atoms): 30 s on one H200."]}